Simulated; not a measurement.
{"formula": "Cs4TlMn3Br12", "space_group": "Im-3m", "property": "magnetic ordering temperature, exchange couplings and magnons", "method": {"name": "r²SCAN+U+rVV10 (U = 1.7 eV on Mn) fit to collinear orders' energies, with a classical Monte Carlo", "program": "The DFT code and UppASD 6.0.2", "known_error": "On oxides and fluorides with a U it was mostly too low, and came within a quarter of the measured ordering temperature for 7 of 9 in our first test but only 1 of 11 in a second, where it gave 0.1 to 2 times the measured one, and it was far too high for a ferromagnetic iodide."}, "notes": ["The couplings are from the energies of collinear orders, with the relaxed crystal held. 8 runs were made, in cells of up to 40 atoms. The k-meshes have 18 to 27 points.", "The Curie–Weiss temperature is much rougher than an ordering temperature, and can have the wrong sign where couplings compete.", "With the same couplings, quantum spins S would have mean-field and Curie–Weiss temperatures (S + 1)/S times as large as these classical ones.", "With a U the couplings and magnons may still be too strong. Classical spins order too low, which can hide that in the temperature.", "The values leave out spin–orbit coupling.", "The remaining notes are on the crystal's structure and ground state.", "In our tests on five chlorides and bromides, the gap in r²SCAN with a U was up to 1.5 eV too narrow.", "r²SCAN+U+rVV10 can choose the wrong magnetic order, or give one to a crystal that really has none."], "caution": "Some of these results are doubtful; see the notes after them.", "structure": {"cell": {"a": 10.944}, "sites": [["Cs", "8c", 0.25, 0.25, 0.25], ["Tl", "2a", 0, 0, 0], ["Mn", "6b", 0, 0.5, 0.5], ["Br", "12d", 0.25, 0, 0.5], ["Br", "12e", 0.2653, 0, 0]], "relaxed_in": "r²SCAN+U+rVV10 (U = 1.7 eV on Mn)", "starting_structure": "a calculated one from the Alexandria database"}, "values": {"neel_temperature_K": null}, "ground_state": {"method": "r²SCAN+U+rVV10", "program": "dft", "energy_above_hull_meV_per_atom": 36, "magnetic_order": "antiferromagnetic"}, "notes_on_the_results": {"notes": ["The fit is too poor for any of the figures below to be given as a value. Such a misfit comes from couplings of more than two spins, from orbitals that are filled differently in different orders, or from longer couplings than could be fitted.", "They are fitted to E = −Σ J e·e over pairs of unit vectors, so a positive J favours parallel spins. There are 2 couplings, out to 7.7 Å, which take in those of longer bonds. Of the couplings, 1 is too small to tell from none, and taken as none. The fit misses the energies by 7.4 meV per spin, where those energies span 22 meV per spin. The spins are Mn 4.7 μB, by the orders' net moments.", "The chief couplings in meV, each with the first atom's number of such neighbours: Mn–Mn +2.33 (8 at 7.74 Å).", "All of one atom's couplings add up to: Mn +18.6 meV.", "In the model this order is stable against every small turn, so no spiral, canting or other order lies lower.", "In a classical Monte Carlo (UppASD) it orders at 53 K, against 72 K in mean field. The Curie–Weiss temperature is +72 K for these classical spins.", "Magnons, by UppASD's linear spin-wave theory without anisotropy: their band is 12 meV wide, and a softer mode lies below the long waves, so no speed is given for them.", "The remaining notes are on the crystal's structure and ground state.", "The ground state's band edges weren't searched for again with spin–orbit coupling, so its gap with that may be too wide."]}, "run_times": {"this_property": ["r²SCAN+U+rVV10 single point, 6 runs (40 atoms, spin-polarised): from 9 s (3×3×3 k-mesh) to 72 s (18 k-points) on 16 vCPUs, summing to 3.2 min.", "r²SCAN+U+rVV10 single point, 2 runs (20 atoms, 3×3×3 k-mesh, spin-polarised): 36 to 41 s each on 4 vCPUs (Intel Xeon).", "UppASD, classical Heisenberg Monte Carlo temperature scan with the model's ground state and spin waves (6 spins and 24 couplings per cell, supercells of some thousands of spins): 22 s on 16 vCPUs (AMD EPYC).", "Together these used 63 vCPU-minutes."]}}